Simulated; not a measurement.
{"formula": "RbLaSi(CN2)4", "space_group": "I-4", "property": "relaxed structure and formation energy", "method": {"name": "r²SCAN", "program": "dft", "known_error": "On compounds other than oxides and halides in our tests, it missed measured formation enthalpies by 0.06 eV per atom and volumes by 1.6% on average. Its competing phases and elements may have used one too. Put on one zero, their energies agreed within 0.13 meV per atom in nine of ten, but about one magnetic run in fifty ended in another state."}, "notes": ["A learned potential took the relaxation's first steps, and DFT finished it. No distortion of lower symmetry was looked for, except any that an order of spins or orbitals brings, so the crystal may be unstable against one.", "The hull is built from a list of measured and predicted phases of these elements, in the same method. Most of those were relaxed by a learned potential and then loosely by DFT, which in a few left the potential's cell as it was.", "A label such as N1 counts that element's sites, in the structure's order.", "Our list of phases has no other structure of this formula, so none was compared.", "The gap in r²SCAN is typically 20 to 30% too narrow, by our tests."], "caution": "Some of these results are doubtful; see the notes after them.", "structure": {"cell": {"a": 8.516, "c": 6.865}, "sites": [["Rb", "2a", 0, 0, 0], ["La", "2c", 0, 0.5, 0.25], ["Si", "2d", 0, 0.5, 0.75], ["C", "8g", 0.1896, 0.2759, 0.632], ["N", "8g", 0.0956, 0.6222, 0.9089], ["N", "8g", 0.1566, 0.7446, 0.3338]], "relaxed_in": "r²SCAN", "before_relaxation": {"source": "a calculated one from the Materials Project", "space_group": "I-4", "cell": {"a": 8.622, "c": 6.948}, "sites": [["Rb", "2a", 0, 0, 0], ["La", "2c", 0, 0.5, 0.25], ["Si", "2d", 0, 0.5, 0.75], ["C", "8g", 0.1913, 0.2784, 0.6325], ["N", "8g", 0.0977, 0.6183, 0.9096], ["N", "8g", 0.1631, 0.7371, 0.3323]]}}, "values": {"formation_energy_eV_per_atom": -0.615, "energy_above_hull_meV_per_atom": 23, "cohesive_energy_eV_per_atom": 5.82, "band_gap_eV": 4.66, "gap_is_direct": true, "least_direct_gap_eV": 4.66, "density_g_per_cm3": 2.75, "volume_Å3_per_atom": 16.59, "magnetic_order": "none", "dimensions_of_bonding": 3, "is_polar": false, "nearest_neighbours_Å": {"C–N": 1.18, "Si–N": 1.71, "La–N": 2.54, "Rb–N": 3.38}, "neighbours": {"Rb": "8 N (4 at 3.38 and 4 at 3.43 Å) and 4 C at 3.38 Å [4 more N at 3.77 Å]", "La": "8 N (4 at 2.54 and 4 at 2.69 Å)", "Si": "4 N at 1.71 Å [SiN₄ tetrahedron, angles 101 to 114°]", "C": "2 N at 1.18 and 1.27 Å (178° apart) and 1 Rb at 3.38 Å", "N1": "1 C at 1.27 Å, 1 Si at 1.71 Å (C–N–Si 123°), 1 La at 2.69 Å and 1 Rb at 3.38 Å", "N2": "1 C at 1.18 Å, 1 La at 2.54 Å and 1 Rb at 3.43 Å"}, "shortest_distances_of_other_pairs_Å": {"La–Si": 3.43}, "lowest_mixture_of_other_formulas": [{"formula": "RbC2N3", "space_group": "P2_1/c", "share_of_atoms": 0.4, "formation_energy_eV_per_atom": -0.251, "structure_is_from": "the Materials Project"}, {"formula": "La2(CN2)3", "space_group": "C2/m", "share_of_atoms": 0.367, "formation_energy_eV_per_atom": -0.923, "structure_is_by_analogy": true}, {"formula": "Si3N4", "space_group": "P6_3/m", "share_of_atoms": 0.156, "formation_energy_eV_per_atom": -1.283, "structure_is_from": "the Materials Project"}, {"formula": "N2", "space_group": "Pa-3", "share_of_atoms": 0.044, "formation_energy_eV_per_atom": -0.016, "structure_is_from": "the Materials Project"}, {"formula": "C", "share_of_atoms": 0.033}], "energy_above_that_mixture_meV_per_atom": 23}, "notes_on_the_results": {"notes": ["In a separate calculation of its elastic constants at 0 K, a strain lowered the structure's energy, so it came out mechanically unstable. These values are for it undistorted.", "The formation energy is relative to bcc Rb, double hcp La, diamond Si, graphite and N₂ molecules.", "No moments survive from a start with parallel spins.", "The band gap is direct, at Γ. The valence bands are as high at a point near k = (0, 0, 0.22), to within 0.01 eV. Here k is in the reciprocal axes of the conventional cell."]}, "run_times": {"relaxation_and_ground_state": ["r²SCAN single point, 2 runs (15 atoms): 12 s (45 k-points, spin-polarised) and 17 s (192 k-points) on 4 vCPUs (AMD EPYC).", "r²SCAN relaxation (15 atoms, 45 k-points, 8 steps): 18 s on 4 vCPUs (AMD EPYC).", "r²SCAN single point with band energies, 3 runs (15 atoms, 45 k-points): from 12 s (bands at 17 k-points) to 23 s (bands at 35 k-points) on 4 vCPUs (AMD EPYC), summing to 53 s.", "Together these used 6.7 vCPU-minutes."]}}